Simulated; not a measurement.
{"film": "amorphous In–Ga–Zn oxide (In:Ga:Zn = 2:1:3)", "defect": "an oxygen vacancy", "method": "Plane-wave PAW DFT in VASP 6.6.1, with the potentials In_d, Ga_d_GW, Zn, O and H, at 450 eV, in a periodic amorphous cell of about 72 metal atoms, made self-consistent at the one k-point (¼, ¼, ¼). Each run begins with a rough one in PBEsol, which in a charged cell gives a BRMIX warning, as it starts from neutral atoms. Every run is a single point at a structure that r²SCAN relaxed in our DFT code, in a cell that a learned potential had quenched. A defect's structure is a minimum from a search about one site. It needn't be the lowest there, nor its charge the stable one. The cell has one defect for about 100 O, and a uniform background cancels any charge. Its O are matched to the perfect film's by the least movement, which also names any vacant site, and a distance from the defect is from the nearest of that site and its H. r²SCAN and LAK are meta-GGAs, and HSE06 is a screened hybrid. A quadrupole coupling, as NMR sees it, is C_Q = eQV_zz/h, where V_zz is the largest principal value in size of the electric field gradient at the nucleus, with the atoms at rest and no spin. η is that tensor's asymmetry, from 0 to 1, and near 1 the sign of C_Q means little. Q is 2.85783 for ²H, −25.58 for ¹⁷O, 772 for ¹¹⁵In, 107 for ⁷¹Ga and 122 for ⁶⁷Zn, in mb (Pyykkö, Mol. Phys. 116, 1328, 2018), the last good to 8%. The cores are frozen, so their polarisation is left out. The atoms described are any H, any hydroxyl's O, the nearest metal to any H on metal and, where electrons are trapped, the nearby metal or pair of metals whose spheres gain most s electrons in r²SCAN. Beside an H, those must also match the metals that hold the electrons in our DFT code. If that leaves no O or no metal, the most changed one is added, which is that within 4 Å whose 1s level the defect moves most, up or down. In, Ga and Zn count as bonded to O within 2.65, 2.35 and 2.5 Å, and to H within 2.45, 2.2 and 2.25, and H to O within 1.3.", "film's_making": "The film is modelled by 7 cubic, periodic and stoichiometric cells of 162 atoms, with no surface and no hydrogen of their own. A learned potential cooled each from a melt, at 10 K/ps from 1,900 to 700 K, at no pressure. 3 more of this film's cells were dropped for beginning to crystallise. r²SCAN relaxed the cells to zero pressure, though a cube keeps a shear stress of about 1 GPa, and aged them: it put a vacancy (neutral, and +2) or a proton at each O, or a hydride beside each metal atom, relaxed, undid that and relaxed again, and kept any form that was over 0.04 eV lower with no O–O or metal–metal bond. A wider search can still find lower ones. A sputtered or ALD film isn't made so, and its structure may differ.", "known_errors": "Against PySCF's r²SCAN with all electrons in 11 small molecules, the gradients at In, Ga and Zn were on average 10 to 12% too small with the usual potentials, and 2 to 4% with semicore ones, which free the next s and p shells. With either they were about 4% too small at O, and 3% too large at H. In four cells of amorphous InGaZnO₄, semicore potentials raised In's by 10%, Ga's by 9% and Zn's by 4%. No value here is corrected for that. In five defects' cells with the usual potentials, a cutoff of 600 eV or four k-points moved an element's in r²SCAN by under 1% on average. No larger cell was tried, and no second code has repeated a film.", "lab_check": "Against seven measured couplings of Zn, Ga and O in crystalline oxides and hydroxides, r²SCAN's median miss was 20%, which misses our bar of 15%, LAK's 20% and HSE06's 18%. r²SCAN's were 20 to 26% too small at three Ga, 43% at the one Zn, and up to 17% too large at three O. With semicore potentials, which we tried afterwards, its median miss was 18%. We found none at In or H, or in a film.", "series": "Quadrupole couplings: oxygen vacancies in amorphous In–Ga–Zn oxide (In:Ga:Zn = 2:1:3)", "cell": {"name": "cell 5, site 106", "atoms_with_no_defect": "In24 Ga12 Zn36 O90", "side_Å": 12.71, "film's_density_g/cm³": 6.06}, "charge": "0", "metals_about_the_vacant_site_in_the_perfect_film": "In2GaZn", "atoms_within_4_Å_of_the_defect_or_described_below,_by_their_numbers_in_this_cell,_xyz_in_Å": "the vacant site: 0.00 0.00 0.00; In 18: 0.56 -2.27 0.18; In 22: 0.89 2.17 0.64; Zn 44: -2.23 -0.29 1.13; O 146: -1.39 -1.99 0.76; O 97: 1.64 0.75 2.04; O 144: 0.04 2.47 -1.28; O 85: 2.40 -1.41 -0.35; O 115: -1.65 -0.23 -2.34; O 112: -2.77 1.11 -0.01; Ga 26: -0.69 1.30 -2.64; O 133: -1.06 0.19 2.84; Zn 42: 1.94 -1.09 -2.27; Ga 32: 0.65 -0.38 3.09; O 106: 1.31 -1.91 2.20; O 156: 1.12 0.55 -2.96; Zn 48: 2.83 -0.79 1.40; O 122: 2.60 1.85 -0.75; O 131: 0.49 -2.49 -2.13; O 155: -0.81 3.04 1.52; Zn 47: -2.40 2.95 0.28; Zn 43: -3.48 0.34 -1.63", "about_this_form": ["In r²SCAN this form's highest filled level lies 0.3 to 0.7 eV under the conduction edge. "], "nuclei": [{"nucleus": "¹⁷O of atom 112", "is": "the most changed O within 4 Å", "neighbours_(and_how_many_O_each_metal_has)": "Zn at 1.88 Å (4 O), Zn at 1.91 Å (4 O), Zn at 1.93 Å (4 O)", "from_the_defect_Å": 2.98, "in_the_perfect_film": "Zn at 1.94 Å (5 O), Zn at 1.95 Å (4 O), Zn at 1.98 Å (4 O), Ga at 2.24 Å (5 O)", "moved_from_there_Å": 0.49, "in_the_perfect_film_in_r²SCAN": {"C_Q_MHz": 2.73, "η": 0.07}, "C_Q_MHz": {"r²SCAN": 5.69, "LAK": 5.28, "HSE06": 5.84}, "η": {"r²SCAN": 0.24, "LAK": 0.27, "HSE06": 0.24}}, {"nucleus": "⁷¹Ga of atom 26", "is": "a metal with a share of the trapped electrons", "neighbours": "O at 1.83, 1.94 and 1.98 Å; nearest metal In at 2.72 Å", "from_the_defect_Å": 3.02, "in_the_perfect_film": "O at 1.81, 1.87, 1.88, 2.09 and 2.24 Å; nearest metal Zn at 2.95 Å", "moved_from_there_Å": 1.16, "s_electrons_gained_in_r²SCAN": 0.11, "in_the_perfect_film_in_r²SCAN": {"C_Q_MHz": -28.6, "η": 0.8}, "C_Q_MHz": {"r²SCAN": 25.1, "LAK": 26.1, "HSE06": 26.0}, "η": {"r²SCAN": 0.83, "LAK": 0.78, "HSE06": 0.85}}], "other_atoms_within_4_Å": {"columns": "the atom (and its neighbours), its distance from the defect in Å, C_Q in MHz in the perfect film in r²SCAN, the same here in r²SCAN, LAK and HSE06, and η here in r²SCAN", "rows": ["In 18 (5 O, was 6 O) 2.34 -184 -252 -250 -269 0.81", "In 22 (5 O, was 6 O) 2.43 114 296 292 314 0.38", "Zn 44 (4 O, was 5 O) 2.52 -23.3 -28.6 -28.8 -30.1 0.84", "O 146 (InGaZn, was InGaZn2) 2.55 3.39 5.92 5.51 6.19 0.20", "O 97 (InGaZn2) 2.72 -1.85 -2.49 -2.40 -2.60 0.93", "O 144 (In3Ga) 2.78 -3.37 3.79 3.68 3.84 0.86", "O 85 (In2Zn2) 2.80 2.17 2.73 2.47 2.92 0.41", "O 115 (InGaZn) 2.87 4.26 5.08 4.71 5.41 0.57", "O 133 (GaZn3) 3.04 4.15 -3.38 -3.28 -3.48 0.36", "Zn 42 (4 O) 3.18 -19.0 -16.7 -17.0 -17.7 0.60", "Ga 32 (4 O) 3.18 19.1 19.2 19.2 20.0 0.75", "O 106 (InGaZn2) 3.20 1.69 1.76 1.63 1.86 0.88", "O 156 (InGaZn2) 3.21 2.40 -3.36 -3.21 -3.43 0.34", "Zn 48 (4 O) 3.26 30.4 -28.0 -28.4 -29.4 0.92", "O 122 (In3Zn) 3.28 2.33 2.67 2.57 2.70 0.58", "O 131 (In3Zn) 3.31 2.94 2.81 2.58 3.01 0.61", "O 155 (In2Zn2) 3.49 -1.80 -2.63 -2.49 -2.81 0.36", "Zn 47 (4 O) 3.81 21.7 -19.4 19.6 -20.4 0.99", "Zn 43 (4 O) 3.86 -19.6 -24.7 -24.9 -25.8 0.78"]}, "run_times": ["r²SCAN ground state, with core levels and field gradients, in VASP, 2 runs (161 to 162 atoms): 473 to 600 s each on 16 vCPUs (AMD EPYC, Intel Xeon).", "LAK ground state, with core levels and field gradients, in VASP (161 atoms): 853 s on 16 vCPUs (AMD EPYC).", "HSE06 ground state, with core levels and field gradients, in VASP (161 atoms): 2,966 s on 16 vCPUs (Intel Xeon)."]}